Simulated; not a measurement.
{"material": "amorphous SiO₂/largely crystalline HfO₂ with an oxide layer of 75% Ba and 25% Pb", "family": "dipole layers between amorphous silica and largely crystalline hafnia", "design": {"dopant": "Pb", "codopant": "Ba", "share": 75}, "added_cations_1e14_per_cm2": {"Ba": 5.44, "Pb": 1.81}, "method": "Learned potentials made this structure. NEP89 quenched the two films, and PET-MAD relaxed them, and then, with every mass set to 25 u, melted the middle of the stack at 5000 K, held it at 3200 K for 4.5 ps, cooled it to 1400 K in 9 ps and then to 100 K, and relaxed it. r²SCAN at 500 eV (PAW, Γ point, dipole correction) then relaxed it for up to 12 steps, towards 0.12 eV/Å. Atoms tagged 0 stayed where the potentials put them, and those tagged 2 moved as one body. The undoped stacks' and crystalline oxides' values were calculated beforehand in the DFT code, with the same PAW files. A threshold shift is the vacuum step of a blank, which is the same stack with a layer of HfO₂, less this stack's.", "check_against_measurements": "This method missed its check: for six elements, differences between mean shifts were 0.32 V off, where 0.25 was allowed and predicting no change gives 0.44. That supports a large change's direction, and not its size. The other quantities are unchecked. No measured shift was compared for Ba. No measured shift was compared for Pb.", "limits": "There is no silicon channel, gate metal or fixed charge, and the layer was put at the interface by hand. The potentials have no explicit long-range electrostatics. PET-MAD's energies favour large dipoles more than r²SCAN's do, so it probably exaggerates differences between layers. The slab's free faces can set its gap. The melt's height is fixed by an assumed volume for each oxide, which the added thickness mostly repeats.", "note": "This is one small glass. Its step scatters from glass to glass by 0.6 to 1.2 V, depending on the layer, so only the mean of many is a prediction. A state's shares are as the DFT code divides it among the atoms, and another division would give other shares.", "zero_of_the_shifts": "The blank only adds HfO₂ to HfO₂, which should shift nothing, yet its vacuum step lies 0.26 ± 0.05 V from that of the stack with no layer, for an unknown cause. So the zero of these shifts is unsure by about that much, and those from the blank were mostly more negative than the measured ones.", "threshold_shift_of_all_cells_V": {"mean": -1.368, "standard_error": 0.085, "cells": 128, "mean_from_the_stack_with_no_layer": -1.103}, "r2SCAN": {"vacuum_step_hafnia_less_silica_eV": -0.084, "slab_gap_eV": 3.135, "highest_filled_state_shares": {"O": 0.93, "Si": 0.0, "Hf": 0.05, "Ba": 0.02, "Pb": 0.0}, "lowest_empty_state_shares": {"O": 0.39, "Si": 0.02, "Hf": 0.02, "Ba": 0.08, "Pb": 0.49}, "threshold_shift_V": -1.773, "largest_force_left_eV_per_angstrom": 0.302, "dopants": {"Ba": {"effective_coordination_number": 5.47, "oxygen_bond_angstrom": 2.7, "share_of_its_oxygens_on_Si": 0.36, "share_of_its_oxygens_on_Hf": 0.72}, "Pb": {"effective_coordination_number": 3.78, "oxygen_bond_angstrom": 2.42, "share_of_its_oxygens_on_Si": 0.86, "share_of_its_oxygens_on_Hf": 0.14}}, "Si_O_Si_bridges": 42, "oxygens_on_one_Si": 12, "O_O_bonds": 0}, "structure_from_the_learned_potentials": {"cell_angstrom": [10.5, 10.5, 30.0], "elements": "O O Si O Si O O O O O Si Si O O O O O O O Si O O Si O O O O O Si O O O O Si O Si O Si O O Si O O O Si O O O Si O Si Si Si Si Si O O O O O O O O O Si Si Si Si O Si O Si Hf O O O Hf Hf O O O O O O Hf Hf O O O O O O O O O O O O O O O Hf Hf O O Hf Hf O O Hf Hf O O O Hf O O Hf Hf Hf O Hf O O O O O Hf O O Hf Hf O Hf O O O O Hf Hf O O Hf Hf O O Ba O Pb Pb Ba O Ba Ba O Ba O Ba O O", "tags": "0001001101111000001110110011010100000101011001001011111111001111100000001122122121212221211112212222221121111222212211221121211222112111121211121111111111111111", "positions_angstrom": [[3.497, 2.172, 6.417], [4.709, 10.22, 8.744], [0.591, 2.062, 8.779], [4.668, 8.513, 10.715], [2.102, 1.363, 6.427], [1.678, 7.81, 5.319], [0.802, 2.259, 10.382], [5.399, 4.253, 13.019], [9.574, 1.588, 8.435], [8.489, 0.77, 10.816], [6.07, 3.372, 9.232], [1.543, 4.466, 14.228], [5.438, 3.746, 10.643], [1.025, 2.388, 5.761], [9.637, 4.157, 6.51], [4.038, 8.484, 5.971], [7.383, 0.137, 8.386], [5.687, 0.768, 6.577], [6.936, 5.842, 11.563], [6.143, 2.998, 13.879], [9.518, 6.318, 10.741], [10.448, 8.305, 9.052], [4.344, 10.089, 10.32], [7.448, 2.594, 9.349], [1.365, 6.654, 7.699], [8.922, 6.267, 8.13], [7.915, 7.915, 10.054], [2.795, 10.461, 10.621], [2.509, 8.99, 6.077], [7.054, 2.106, 12.818], [2.26, 10.498, 5.552], [2.322, 7.618, 9.973], [4.19, 7.248, 8.347], [8.236, 1.189, 9.254], [9.948, 6.637, 5.784], [6.011, 10.142, 7.718], [7.526, 5.428, 6.09], [3.938, 7.268, 9.975], [5.747, 3.474, 6.492], [8.313, 7.712, 12.8], [4.978, 2.168, 7.031], [0.917, 3.212, 15.085], [1.436, 3.829, 12.615], [4.911, 2.234, 8.674], [9.001, 5.64, 6.638], [0.618, 5.75, 14.401], [5.216, 6.1, 6.452], [1.629, 1.094, 7.975], [0.63, 2.554, 12.021], [0.963, 3.523, 8.138], [1.241, 1.882, 15.94], [9.246, 7.208, 9.376], [8.138, 6.967, 11.434], [4.175, 0.907, 15.526], [5.535, 5.056, 11.602], [6.886, 3.615, 15.119], [3.035, 4.83, 14.703], [10.374, 0.993, 15.88], [6.573, 4.87, 8.544], [2.074, 9.091, 7.629], [4.351, 6.013, 10.946], [5.221, 0.481, 11.323], [8.866, 0.215, 13.295], [4.908, 1.917, 14.292], [8.468, 1.453, 12.34], [6.244, 4.941, 6.937], [4.938, 7.596, 6.979], [1.471, 7.997, 8.625], [6.199, 8.6, 7.251], [1.042, 6.544, 6.1], [1.518, 5.007, 5.817], [0.704, 3.779, 6.536], [9.913, 9.41, 20.5], [5.818, 2.508, 19.311], [6.307, 6.626, 22.866], [9.807, 4.103, 22.676], [6.456, 3.928, 20.52], [8.056, 5.511, 23.158], [8.052, 9.39, 24.612], [7.995, 10.193, 20.962], [6.307, 4.102, 22.674], [9.133, 7.908, 19.458], [2.806, 6.626, 22.868], [6.114, 7.484, 14.854], [4.556, 5.512, 23.158], [1.055, 0.263, 23.144], [8.06, 6.951, 24.678], [8.214, 2.89, 20.365], [9.806, 1.383, 22.858], [7.807, 6.853, 17.013], [1.019, 8.174, 20.574], [0.773, 2.954, 20.213], [4.548, 5.061, 20.991], [4.554, 9.391, 24.616], [4.556, 6.95, 24.681], [1.031, 5.319, 21.027], [6.303, 9.354, 22.662], [4.554, 4.137, 24.627], [9.806, 6.629, 22.856], [4.554, 1.695, 24.673], [9.806, 9.357, 22.66], [6.307, 8.101, 24.249], [6.316, 8.137, 16.611], [4.608, 0.082, 20.929], [2.806, 9.352, 22.662], [7.959, 6.385, 18.955], [9.737, 4.166, 20.541], [7.997, 5.436, 20.998], [0.293, 8.541, 15.284], [1.055, 5.511, 23.157], [9.806, 8.099, 24.243], [1.057, 4.137, 24.629], [1.056, 1.695, 24.675], [4.53, 7.97, 20.9], [2.806, 8.1, 24.249], [2.805, 1.378, 22.857], [6.257, 5.138, 18.924], [4.524, 1.045, 18.973], [9.806, 2.845, 24.256], [6.306, 2.844, 24.254], [2.783, 10.417, 18.9], [1.322, 1.286, 19.272], [8.055, 4.137, 24.63], [9.484, 5.034, 18.761], [2.804, 4.102, 22.673], [4.602, 1.554, 16.942], [1.241, 1.188, 12.653], [4.554, 0.262, 23.142], [1.051, 6.95, 24.678], [6.306, 1.378, 22.86], [9.515, 9.927, 15.111], [2.648, 4.136, 20.494], [8.056, 1.695, 24.677], [2.786, 9.068, 20.5], [1.163, 0.158, 21.058], [6.406, 7.694, 19.272], [1.513, 2.198, 17.477], [1.054, 9.39, 24.615], [4.541, 6.624, 19.291], [8.056, 0.265, 23.143], [10.135, 0.2, 18.951], [4.787, 6.943, 17.221], [6.182, 9.268, 20.517], [2.806, 2.844, 24.252], [3.073, 5.134, 18.833], [7.794, 9.642, 16.009], [8.582, 5.877, 14.759], [9.536, 2.677, 12.322], [0.892, 9.813, 11.568], [3.669, 2.001, 12.0], [7.997, 1.338, 18.148], [2.566, 1.132, 15.291], [4.716, 4.292, 16.709], [6.334, 9.415, 13.28], [3.022, 7.846, 18.904], [2.742, 7.468, 15.196], [6.015, 10.188, 18.689], [0.875, 6.791, 18.438], [4.604, 9.881, 15.298], [3.172, 2.327, 19.86]]}, "structure_after_r2SCAN": {"cell_angstrom": [10.5, 10.5, 30.0], "elements": "O O Si O Si O O O O O Si Si O O O O O O O Si O O Si O O O O O Si O O O O Si O Si O Si O O Si O O O Si O O O Si O Si Si Si Si Si O O O O O O O O O Si Si Si Si O Si O Si Hf O O O Hf Hf O O O O O O Hf Hf O O O O O O O O O O O O O O O Hf Hf O O Hf Hf O O Hf Hf O O O Hf O O Hf Hf Hf O Hf O O O O O Hf O O Hf Hf O Hf O O O O Hf Hf O O Hf Hf O O Ba O Pb Pb Ba O Ba Ba O Ba O Ba O O", "tags": "0001001101111000001110110011010100000101011001001011111111001111100000001122122121212221211112212222221121111222212211221121211222112111121211121111111111111111", "positions_angstrom": [[3.497, 2.172, 6.417], [4.709, 10.22, 8.744], [0.591, 2.062, 8.779], [4.699, 8.53, 10.703], [2.102, 1.363, 6.427], [1.678, 7.81, 5.319], [0.835, 2.3, 10.347], [5.392, 4.407, 13.021], [9.574, 1.588, 8.435], [8.464, 0.807, 10.806], [6.069, 3.376, 9.238], [1.421, 4.697, 14.004], [5.452, 3.799, 10.637], [1.025, 2.388, 5.761], [9.637, 4.157, 6.51], [4.038, 8.484, 5.971], [7.383, 0.137, 8.386], [5.687, 0.768, 6.577], [6.902, 5.936, 11.52], [6.078, 3.081, 13.784], [9.461, 6.365, 10.737], [10.448, 8.305, 9.052], [4.351, 10.112, 10.331], [7.446, 2.599, 9.321], [1.365, 6.654, 7.699], [8.922, 6.267, 8.13], [7.894, 7.968, 9.966], [2.83, 10.447, 10.772], [2.509, 8.99, 6.077], [7.003, 2.304, 12.657], [2.26, 10.498, 5.552], [2.326, 7.634, 9.963], [4.19, 7.248, 8.347], [8.236, 1.189, 9.254], [9.948, 6.637, 5.784], [6.011, 10.142, 7.718], [7.526, 5.428, 6.09], [3.932, 7.304, 9.97], [5.747, 3.474, 6.492], [8.267, 7.862, 12.711], [4.978, 2.168, 7.031], [0.783, 3.412, 14.822], [1.388, 4.0, 12.423], [4.911, 2.234, 8.674], [9.001, 5.64, 6.638], [0.436, 5.936, 14.163], [5.216, 6.1, 6.452], [1.629, 1.094, 7.975], [0.585, 2.681, 11.942], [0.963, 3.523, 8.138], [1.194, 2.121, 15.692], [9.242, 7.235, 9.358], [8.086, 7.069, 11.374], [4.083, 1.074, 15.31], [5.514, 5.127, 11.572], [6.832, 3.572, 15.073], [2.906, 5.053, 14.503], [10.337, 1.207, 15.727], [6.573, 4.87, 8.544], [2.074, 9.091, 7.629], [4.307, 6.039, 10.929], [5.274, 0.571, 11.218], [8.81, 0.484, 13.237], [4.846, 2.0, 14.074], [8.418, 1.669, 12.218], [6.244, 4.941, 6.937], [4.938, 7.596, 6.979], [1.471, 7.997, 8.625], [6.199, 8.6, 7.251], [1.042, 6.544, 6.1], [1.518, 5.007, 5.817], [0.704, 3.779, 6.536], [9.791, 9.708, 20.163], [5.64, 2.858, 18.97], [6.176, 6.935, 22.532], [9.676, 4.412, 22.342], [6.316, 4.229, 20.21], [7.926, 5.82, 22.824], [7.921, 9.699, 24.277], [7.88, 10.481, 20.623], [6.176, 4.411, 22.34], [9.023, 8.19, 19.118], [2.675, 6.934, 22.533], [5.903, 7.657, 14.6], [4.425, 5.821, 22.824], [0.924, 0.572, 22.809], [7.928, 7.26, 24.344], [8.058, 3.179, 20.044], [9.674, 1.692, 22.524], [7.723, 6.989, 16.683], [0.904, 8.474, 20.225], [0.635, 3.243, 19.85], [4.42, 5.362, 20.664], [4.423, 9.7, 24.281], [4.425, 7.259, 24.347], [0.893, 5.608, 20.67], [6.172, 9.663, 22.328], [4.423, 4.446, 24.293], [9.675, 6.938, 22.522], [4.423, 2.004, 24.338], [9.676, 9.666, 22.326], [6.176, 8.41, 23.914], [6.257, 8.295, 16.365], [4.498, 0.356, 20.606], [2.675, 9.661, 22.327], [7.867, 6.649, 18.672], [9.605, 4.423, 20.229], [7.871, 5.738, 20.661], [0.558, 9.126, 14.247], [0.924, 5.82, 22.822], [9.676, 8.408, 23.909], [0.926, 4.446, 24.294], [0.924, 2.004, 24.34], [4.451, 8.25, 20.572], [2.675, 8.409, 23.914], [2.674, 1.687, 22.522], [6.142, 5.439, 18.621], [4.399, 1.328, 18.722], [9.675, 3.154, 23.922], [6.175, 3.153, 23.92], [2.671, 10.692, 18.574], [1.203, 1.557, 18.955], [7.924, 4.446, 24.296], [9.353, 5.281, 18.436], [2.673, 4.41, 22.338], [4.511, 1.766, 16.688], [1.114, 1.337, 12.654], [4.423, 0.571, 22.808], [0.92, 7.259, 24.344], [6.174, 1.687, 22.526], [9.531, 10.173, 14.89], [2.512, 4.404, 20.197], [7.924, 2.004, 24.342], [2.673, 9.345, 20.175], [1.032, 0.452, 20.719], [6.297, 8.015, 18.832], [1.524, 2.527, 17.193], [0.924, 9.699, 24.28], [4.438, 6.896, 18.995], [7.925, 0.574, 22.808], [10.01, 0.494, 18.605], [4.67, 7.136, 16.91], [6.082, 9.552, 20.181], [2.675, 3.153, 23.918], [2.966, 5.39, 18.532], [7.802, 9.701, 15.723], [8.419, 5.837, 14.534], [9.477, 2.882, 12.146], [0.757, 9.718, 12.025], [3.535, 1.994, 11.81], [7.848, 1.686, 17.826], [2.492, 1.335, 15.041], [4.549, 4.442, 16.556], [6.357, 9.616, 13.145], [2.933, 8.122, 18.583], [3.024, 7.668, 14.901], [5.936, 10.528, 18.408], [0.813, 6.958, 18.192], [4.523, 10.048, 15.118], [3.034, 2.585, 19.613]]}, "run_times": ["melt and quench of 2 cells with the learned potential PET-MAD, 64 runs (160 atoms): 2,989 to 5,808 s each on 4 vCPUs (AMD EPYC, Intel Xeon).", "r²SCAN relaxation, 128 runs (160 atoms): 133 to 1,210 s each on 16 vCPUs (AMD EPYC, Intel Xeon).", "HSE06 single point, 4 runs (160 atoms): 426 to 1,100 s each on 16 vCPUs (AMD EPYC, Intel Xeon)."]}